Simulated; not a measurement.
{"formula": "Nb2Cr3Ir", "space_group": "P6_3/mmc", "property": "optical response and colour of a metal", "method": {"name": "r²SCAN", "program": "dft", "known_error": "In our tests on 21 metals, its reflectance near 633 nm missed the measured one by 4 percentage points in the median, but by 19 to 28 in copper, TiN and AuAl₂, and in an earlier test by 38 in VN."}, "notes": ["The spectrum is that of independent particles, without local fields or spin–orbit coupling. The free electrons' damping isn't calculated, but taken as 0.1 eV. The transitions between bands are smeared by 0.1 eV, and their lifetimes, which would smooth peaks and dips, are left out.", "A reflectance is a flat surface's at normal incidence, and the colour is that of its mirror reflection in daylight. They and ε are means over polarisations. The film is free-standing and has that mean ε, and the sunlight is AM1.5G. The sphere is far smaller than the wavelength, and a value for a range is a mean over photon energy.", "These are the figures of the magnetic order that is given, and can change much with that order. The plasma energy and colour can be far off if the moments are false. Its magnetic order, with its orbitals, has less symmetry than the structure, and so adds to any difference between polarisations. Domains, or warmth, would average that part out.", "The lowest plasmon is taken as the first energy at which ε₁ rises through zero with an ε₂ under 2, or under 5 if that zero is sharp. The strongest peak of energy loss can lie far higher. Over 8 eV ε₁ often grazes zero, so the plasmon can be many eV wide, and another zero could have counted. Its energy hasn't been tested against measurement.", "The remaining notes are on the crystal's structure and ground state.", "r²SCAN puts the magnetic metals Cr, Fe and Co too low in energy beside many of their compounds, so one that has been made can seem unstable, most of all where that element is among its competing phases.", "A non-collinear magnetic order, of which none was calculated, may be lower.", "r²SCAN can give a metal moments that are too large, or that the real one lacks, and can choose the wrong order."], "caution": "The crystal's structure or ground state is in some doubt; see the notes after the results.", "values": {"unscreened_plasma_energy_of_free_electrons_eV": 1.6, "polarisation_of_plasmon_and_onset": "none, as they are those of the mean ε", "lowest_plasmon_eV": 10.2, "interband_onset_eV": null, "reflectance_percent": {"450 nm": 58, "550 nm": 59, "633 nm": 61, "650 nm": 61}, "permittivity_at_633_nm": {"ε1": 1.9, "ε2": 32}, "interband_ε2": {"0.5 eV": 114, "0.75 eV": 74, "1 eV": 53, "1.25 eV": 44, "1.5 eV": 41, "2 eV": 31, "3 eV": 24, "5 eV": 13}, "colour_CIELAB": {"L*": 81, "a*": 1, "b*": 1, "C*": 1}, "sunlight_absorbed_by_an_opaque_piece_percent": 37, "daylight_through_a_10_nm_film_percent": 14, "width_of_hyperbolic_range_eV": 0.0, "absorption_of_a_small_sphere_in_water_um2_per_um3": {"400 to 700 nm": 9.3, "700 to 1350 nm": 3.2}, "mean_interband_ε2_from_800_to_2500_nm": 61}, "structure": {"cell": {"a": 4.94, "c": 8.312}, "sites": [["Nb", "4f", "1/3", "2/3", 0.0675], ["Cr", "6h", 0.8253, 0.6506, 0.25], ["Ir", "2a", 0, 0, 0]], "relaxed_in": "r²SCAN", "starting_structure": "a calculated one from the Alexandria database"}, "ground_state": {"method": "r²SCAN", "program": "dft", "energy_above_hull_meV_per_atom": 155, "magnetic_order": "antiferromagnetic"}, "notes_on_the_results": {"notes": ["With the transitions between bands, the lowest plasmon lies at 10.20 eV, where the mean ε₁ rises through zero and ε₂, with the free electrons' part, is 1.9.", "The mean ε₂ of the transitions between bands is already over 1 at 0.3 eV, the lowest energy that is looked at, so no onset is given. A clear window, in which it stays under 1 just above the plasmon, is looked for only where the plasmon lies under 5 eV.", "At 633 nm, by axis, ε is 4.3 + 34i across c and −3.0 + 30i along c.", "The absorption of a small sphere of it in water has no strong, clear peak between 0.5 and 5 eV, but rises to 37 μm² per μm³ by 5 eV. The sphere's plasmon needs ε₁ near −3.5 and a small ε₂.", "From 1.27 eV to 2.28 eV, ε₁ is negative for one polarisation and positive for another, and that is the widest of several such stretches. But to count as hyperbolic it has to be larger in size than ε₂ in both, and no such range is 0.05 eV wide. Within that stretch it comes nearest at 1.60 eV, where ε is 9.0 + 40i across c and −6.0 + 38i along c.", "The remaining notes are on the crystal's structure and ground state.", "In its magnetic order, a distortion strains the crystal by up to 2.2% and shifts atoms by up to 0.05 Å, which is averaged out in the structure that is given."]}, "run_times": {"this_property": ["r²SCAN single point with independent-particle optics (12 atoms, 600 k-points, 200 bands, k·p interpolation between the k-points, spin-polarised): 3.6 min on 16 vCPUs (AMD EPYC)."]}}